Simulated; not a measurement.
{"formula": "K2UHfN4", "space_group": "P2/m", "property": "refractive index and optical absorption", "method": {"name": "r²SCAN by independent particles, moved to HSE06's gap, without excitons, local fields, phonons or spin–orbit coupling", "program": "dft", "known_error": "In our tests on 54 crystals with direct gaps over 1.2 eV, it missed the refractive index measured below the gap by 3% on average, while Abbe numbers were about a quarter too high, and absorption near the edge was often only half the measured."}, "notes": ["The onsets share the error of HSE06's gap. In our three tests on gaps that end in an empty f level, HSE06 without spin–orbit coupling lay 0 to 1.1 eV above the measured optical gap.", "Coordinates of k are in the reciprocal axes of the conventional cell.", "The remaining notes are on the crystal's structure and ground state.", "In our tests against measurement, r²SCAN bound U₂N₃ too strongly, by 0.12 to 0.15 eV per atom, though it had UN's formation energy right.", "The gap in r²SCAN is typically 20 to 30% too narrow, by our tests.", "With spin–orbit coupling a gap in r²SCAN is usually too narrow, so it needn't be nearer the real one than the gap without."], "caution": "Some of these results are doubtful; see the notes after them.", "structure": {"cell": {"a": 5.757, "b": 3.447, "c": 6.657, "beta": 106.7}, "sites": [["K", "1a", 0, 0, 0], ["K", "1e", 0.5, 0.5, 0], ["U", "1f", 0, 0.5, 0.5], ["Hf", "1g", 0.5, 0, 0.5], ["N", "2m", 0.2195, 0, 0.6654], ["N", "2n", 0.2695, 0.5, 0.3358]], "relaxed_in": "r²SCAN", "starting_structure": "a calculated one from the Alexandria database"}, "values": {"refractive_index_at_long_wavelengths": 2.47, "electronic_permittivity": 6.09, "refractive_index_at_589_nm": 2.66, "refractive_index_at_589_nm_by_polarisation": {"nearly perpendicular to the ab plane": 2.23, "along b": 2.77, "at 3° from a": 2.93}, "birefringence_at_long_wavelengths": 0.537, "birefringence_at_589_nm": 0.698, "abbe_number": null, "onset_of_direct_absorption_at_1_per_μm_eV": 2.73, "onset_above_band_gap_eV": 0.43, "onset_of_direct_absorption_at_10_per_μm_eV": 3.1, "direct_absorption_at_589_nm_per_μm": 0, "efficiency_of_an_ideal_solar_cell_0.5_μm_thick_by_direct_absorption_percent": 8.5}, "ground_state": {"method": "r²SCAN", "program": "dft", "energy_above_hull_meV_per_atom": 0, "magnetic_order": "none"}, "notes_on_the_results": {"notes": ["Every transition is moved up by 1.07 eV, which makes the least direct gap 2.30 eV, as in HSE06. That is also its band gap.", "The transition across r²SCAN's least direct gap, at the zone-boundary point k = (0.5, 0, −0.5), is forbidden or nearly so: its Kane energy 2|p|²/m is under 0.01 eV. No transition at that point up to 3.0 eV higher has a mean Kane energy of 1 eV.", "Direct absorption that is under 1 per μm, but can still matter in a thick piece, begins at the least direct gap of 2.30 eV.", "Some polarisation reaches 1 per μm at 2.54 eV, and at 2.76 eV all of them do, a spread of 0.22 eV. The first polarisation lies at 33° from a and the last along b, 90° apart. In between, the strongest absorption falls back to 0.97 per μm, at 2.68 eV.", "Up to 9 eV, the mean ε₂, smoothed by 0.1 eV, has peaks of 4.3 at 3.3 eV, 6.2 at 4.6 eV and 6.3 at 5.2 eV.", "The mean index rises by 0.2134 from 656 to 486 nm, for an Abbe number of 7.8, which doesn't count, since the crystal absorbs at or near those wavelengths.", "Sunlight (AM1.5G) offers 9.0 mA/cm² above the band gap of 2.30 eV, of which a film 500 nm thick on a mirror, with no reflection at its front, absorbs 4.7. With only the radiative loss of a perfect absorber with that gap, a film's efficiency would be 8.5%.", "With an empty 5f shell, the real absorption can begin far under HSE06's gap. UO₃'s begins about 1 eV under it (Wei et al., Chem. Sci. 16, 6744, 2025), and uranyl salts absorb from 2.5 eV (Skrodzki et al., Sci. Rep. 8, 11629, 2018), though our HSE06 gives UO₂F₂ a gap of 5.0 eV. If p, d or f levels of uranium form a band edge, spin–orbit coupling mixes them, which can brighten a weak or forbidden transition, though not one that parity forbids, and can shrink the spread between polarisations. r²SCAN misplaces the f levels of uranium, so the transitions from or to them are unreliable.", "Spin–orbit coupling, which is left out, narrows the least direct gap by 0.07 eV, and may move the onsets by as much."]}, "run_times": {"this_property": ["HSE06 single point with band energies (8 atoms, 128 k-points, bands at 1 k-point): 37 s on 16 vCPUs (AMD EPYC).", "r²SCAN single point with independent-particle optics (8 atoms, 140 k-points, 70-point k-mesh for the optics, 83 bands, k·p interpolation between the k-points): 62 s on 4 vCPUs (Intel Xeon).", "r²SCAN single point with independent-particle optics (8 atoms, 140 k-points, 1 k-point for the optics, 29 empty bands): 26 s on 4 vCPUs (Intel Xeon).", "Together these used 16 vCPU-minutes."]}}